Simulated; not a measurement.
{"formula": "Sb2Te3", "space_group": "R-3m", "property": "a dopant's or impurity's charge states, levels and formation energy", "of": {"defect": "C on Sb's site"}, "series": ["Guests on Sb's site in Sb2Te3 (R-3m)", "C on Sb's site in different crystals"], "results": {"r²SCAN+rVV10": {"method": {"name": "r²SCAN+rVV10 supercell at one k-point, searched from several starting structures in PBEsol, corrected for its size, and set against HSE06's band edges, with the energies of the states that are stable or nearly so from a larger supercell of 95 atoms at four k-points", "program": "VASP 6.6.1 for the supercells and the alignment of the band edges, and our DFT code for the host's permittivities, gap in HSE06 and competing phases, with our own scripts for the search, the relaxations and the size correction", "known_error": "As it's run here, 23 levels of single acceptors were 0.20 eV from measured ones on average, or 48% of their mean depth, and mostly too deep. It gave no value for 1 more, which may be the harder ones. For impurities of all sorts it missed our pass mark in Ge, since it lacked over a fifth of the levels and it often mistook the change from one guest to another: 29 levels were 24% of the gap off on average, and mostly too high. The tests of the method as it's run here weren't blind: the calculation, and our rules for which values count, were refined after results on those cases had been seen, though nothing was fitted to them. With earlier builds and no larger supercell, a blind test missed our pass mark on 15 acceptors, whose depths were 0.20 eV from measured ones on average (75% of the mean depth), and mostly too large. Formation energies were checked only for 8 interstitial 3d metals in Si, and were 0.43 eV (16%) from measured ones on average, and mostly too low.", "formation_energies": "They are VASP's, all raised by 0.04 eV, which is our DFT code's difference from it on single points at a charge of 0, each with its own elements. That is because VASP's PAW files here are lighter."}, "values": {"host_band_gap_in_HSE06_eV": 0.43, "stable_charges": [1, 0, -1], "transition_levels": [{"charges": "+1/0", "above_valence_band_eV": 0.1, "below_conduction_band_eV": 0.33}, {"charges": "0/-1", "above_valence_band_eV": 0.23, "below_conduction_band_eV": 0.2}], "formation_energy_with_fermi_level_at_valence_band_top_eV": {"+1": 3.83, "0": 3.94, "-1": 4.17}, "formation_energy_with_fermi_level_in_mid_gap_eV": 3.94, "growth_for_these_energies": {"favours_the_defect": "most", "chemical_potentials_from_elements_at_0_K_eV": {"C": 0.0, "Sb": -0.33}, "in_equilibrium_with": ["elemental C", "elemental Te"]}, "unpaired_electrons": {"+1": 0, "0": 1, "-1": 0}, "capture_of_a_carrier": {"check_of_the_relaxation_energy": {"method": "r²SCAN+rVV10 in VASP, on its own structures, corrected for each cell's size", "in_the_first_supercell_at_one_k_point_eV": 0.06, "in_95_atoms_with_four_k_points_eV": 0.08, "doubt": "With the atoms held in the first supercell, that method's carrier may be mixed with its band, so that value isn't settled."}, "charge_before": -1, "captures": "hole", "zero_phonon_line_eV": 0.23, "relaxation_energy_eV": null, "mean_phonon_energy_meV": null, "huang_rhys_factor": null, "classical_barrier_to_nonradiative_capture_eV": null, "emission_peak_if_radiative_eV": null, "emission_width_at_300_K_eV": null}}, "bader_charges": {"method": "Bader's partition of r²SCAN+rVV10's density in our DFT code, on VASP's structures and spins, in units of e. They are usually much smaller than formal charges.", "by_the_cell's_charge": {"+1": {"guest": -1.0, "atom_that_it_replaces": 0.59, "nearest_neighbours": [{"element": "Te", "count": 3, "mean_charge": 0.22, "in_the_perfect_crystal": -0.35}]}, "0": {"guest": -1.02, "atom_that_it_replaces": 0.59, "nearest_neighbours": [{"element": "Te", "count": 3, "mean_charge": 0.2, "in_the_perfect_crystal": -0.35}]}, "−1": {"guest": -1.05, "atom_that_it_replaces": 0.59, "nearest_neighbours": [{"element": "Te", "count": 3, "mean_charge": 0.19, "in_the_perfect_crystal": -0.35}]}}}, "second_code": {"method": "Our DFT code repeated the stable states in r²SCAN+rVV10 as single points on VASP's structures and spins, with its own PAW files and its own energies of the elements. It then searched each for a lower electronic state, with the spin free and the atoms held. The structures, the band edges, any change in a larger supercell and any hydrogen-like estimate are taken from the first calculation, so those aren't checked.", "levels_above_valence_band": {"(+1/0)": {"VASP_eV": 0.1, "dft_eV": 0.11, "difference_as_percent_of_the_gap": 1.6}, "(0/−1)": {"VASP_eV": 0.23, "dft_eV": 0.24, "difference_as_percent_of_the_gap": 2.5}}, "formation_energy_from_the_elements_in_mid_gap": {"VASP_eV": 4.23, "dft_eV": 4.26, "difference_as_percent": 0.8}, "search_by_charge": {"+1": "It found no state more than 0.05 eV lower.", "0": "It found no state more than 0.05 eV lower.", "−1": "It found no state more than 0.05 eV lower."}}}, "HSE06": {"method": {"name": "HSE06 supercell at one k-point, with the atoms relaxed from where r²SCAN+rVV10 left them after a search in PBEsol, and corrected for its size, with r²SCAN+rVV10's changes of energy in a larger supercell of 95 atoms at four k-points", "program": "Our DFT code, after the semilocal runs in VASP 6.6.1, with our own scripts for the search, the relaxations and the size correction", "known_error": "As it's run here, 22 levels of single acceptors were 0.12 eV from measured ones on average, or 29% of their mean depth. It gave no value for 2 more, which may be the harder ones. For impurities of all sorts it missed our pass mark in Ge, since it lacked over a fifth of the levels and it often mistook the change from one guest to another: 30 levels were 24% of the gap off on average, and mostly too high. The tests of the method as it's run here weren't blind: the calculation, and our rules for which values count, were refined after results on those cases had been seen, though nothing was fitted to them."}, "values": {"host_band_gap_eV": 0.47, "stable_charges": [1, 0, -1], "transition_levels": [{"charges": "+1/0", "above_valence_band_eV": 0.16, "below_conduction_band_eV": 0.31}, {"charges": "0/-1", "above_valence_band_eV": 0.3, "below_conduction_band_eV": 0.18}], "capture_of_a_carrier": {"check_of_the_relaxation_energy": {"method": "r²SCAN+rVV10 in VASP, on its own structures, corrected for each cell's size", "in_the_first_supercell_at_one_k_point_eV": 0.06, "in_95_atoms_with_four_k_points_eV": 0.08, "doubt": "With the atoms held in the first supercell, that method's carrier may be mixed with its band, so that value isn't settled."}, "charge_before": -1, "captures": "hole", "zero_phonon_line_eV": 0.3, "relaxation_energy_eV": 0.09, "mean_phonon_energy_meV": null, "huang_rhys_factor": null, "classical_barrier_to_nonradiative_capture_eV": null, "emission_peak_if_radiative_eV": 0.2, "emission_width_at_300_K_eV": 0.16}}}, "DD-RSH-CAM": {"method": {"name": "DD-RSH-CAM supercell at one k-point, with the atoms relaxed from where r²SCAN+rVV10 left them after a search in PBEsol, and corrected for its size, with r²SCAN+rVV10's changes of energy in a larger supercell of 95 atoms at four k-points", "program": "Our DFT code, after the semilocal runs in VASP 6.6.1, with our own scripts for the search, the relaxations and the size correction", "known_error": "As it's run here, 20 levels of single acceptors were 0.53 eV from measured ones on average, or 122% of their mean depth, and mostly too deep. We count that as a miss. It gave no value for 4 more, which may be the harder ones. For impurities of all sorts it missed our pass mark in Ge, since it lacked over a fifth of the levels and it often mistook the change from one guest to another: 30 levels were 23% of the gap off on average, and mostly too high. The tests of the method as it's run here weren't blind: the calculation, and our rules for which values count, were refined after results on those cases had been seen, though nothing was fitted to them."}, "values": {"host_band_gap_eV": 0.28, "stable_charges": [1, 0, -1], "transition_levels": [{"charges": "+1/0", "above_valence_band_eV": 0.01, "below_conduction_band_eV": 0.27}, {"charges": "0/-1", "above_valence_band_eV": 0.13, "below_conduction_band_eV": 0.15}]}}}, "agreement": "The functionals r²SCAN+rVV10, HSE06 and DD-RSH-CAM agree that this defect can turn positive (a donor level) or negative (an acceptor level), and that it is stable at a charge of +1, 0 and −1. A level counts here however deep it is, and needn't dope the crystal. Of the levels that can be compared, (+1/0) differs most: r²SCAN+rVV10, HSE06 and DD-RSH-CAM put it 23%, 34% and 4% of the way up their gaps, and differ by 30% of the gap. These results aren't independent: the hybrids start from r²SCAN+rVV10's structures and spins, or from each other's, and try no other charge, and r²SCAN+rVV10 takes HSE06's band edges.", "formation_energy_from_the_elements_in_mid_gap": {"about": "The guest comes from its element at 0 K, and any atom that it replaces returns to its own, so no compound limits their chemical potentials. The Fermi level is in the middle of HSE06's gap, and each method has its own lowest charge there. The elements have r²SCAN's structures and magnetic orders in each method, but for weak moments and moves worth under 0.05 eV, and any change that r²SCAN found in a larger supercell is added in each. Unless it's noted otherwise, the r²SCAN and rev-vdW-DF2 values are VASP's, shifted by our DFT code's difference from it on single points in r²SCAN. The HSE06 value comes from the same code and supercells as its levels, with no dispersion forces. The rev-vdW-DF2 value comes from single points in VASP on r²SCAN's structures and spins, at each charge within 0.5 eV of the lowest in r²SCAN. HSE06's and rev-vdW-DF2's formation energies haven't been checked against measurements. The charge in mid-gap is 0 in r²SCAN+rVV10, 0 in HSE06, −1 in rev-vdW-DF2.", "r²SCAN+rVV10": {"program": "VASP, shifted towards our DFT code", "charge": 0, "energy_eV": 4.26}, "HSE06": {"program": "our DFT code", "charge": 0, "energy_eV": 4.33, "by_charge_with_fermi_level_at_valence_band_top_eV": {"+1": 4.17, "0": 4.33, "−1": 4.63}}, "rev-vdW-DF2": {"program": "VASP, shifted towards our DFT code", "charge": -1, "energy_eV": 4.09}, "agreement": {"on_the_sign": "they agree", "spread_eV": 0.24, "spread_as_percent_of_the_mean_size": 6}}, "explaining_quantities": {"about": "These are for the first supercell, and the charges that came out stable, except those whose energy is only an estimate. Each functional relaxes from the last one's structure, and stops once it's predicted to gain under 8 meV more (16 in r²SCAN, after its first step), so distances may be a few hundredths of an Å off its own minimum, or still the last one's. One k-point can split bonds that should be equal, by as much as 6% for a soft centre in a narrow gap, and so a splitting of that size doesn't show a real distortion. A guest's move off its site may be false too. Orbitals are Kohn–Sham ones at the supercell's one k-point, which misses the band edges, and count from that functional's own valence-band top with no correction for the cell's charge, so they aren't transition levels. The nearest atoms needn't all be bonded.", "host_band_edges_on_r²SCAN+rVV10's_structure_with_the_mean_potentials_aligned": {"r²SCAN+rVV10": {"valence_band_top_eV": 0.0, "conduction_band_bottom_eV": 0.26}, "HSE06": {"valence_band_top_eV": -0.16, "conduction_band_bottom_eV": 0.27}}, "host_static_permittivity_in_r²SCAN_principal_values": [32.1, 232.4, 232.4], "r²SCAN+rVV10": {"moments_and_shares": "within VASP's atomic spheres", "nearest_atoms_of_the_replaced_atom_Å": {"Te": [2.98, 3.01, 3.02, 3.16, 3.16, 3.17]}, "by_charge": {"+1": {"nearest_atoms_Å": {"Te": [2.08, 2.09, 2.09, 4.1, 4.11, 4.12]}, "guest_off_its_site_Å": 1.39, "largest_move_of_a_host_atom_Å": 0.46, "the_cell's_moment_μB": 0, "highest_filled_orbital": {"eV": -0.4, "percent_on_the_guest": 2}, "lowest_empty_orbital": {"eV": 0.12, "percent_on_the_guest": 10}}, "0": {"nearest_atoms_Å": {"Te": [2.09, 2.1, 2.1, 4.08, 4.12, 4.14]}, "guest_off_its_site_Å": 1.41, "largest_move_of_a_host_atom_Å": 0.41, "the_cell's_moment_μB": 1, "moment_on_the_guest_μB": 0.16, "highest_filled_orbital": {"eV": -0.03, "percent_on_the_guest": 10}, "lowest_empty_orbital": {"eV": 0.13, "percent_on_the_guest": 8}}, "-1": {"nearest_atoms_Å": {"Te": [2.1, 2.1, 2.1, 4.01, 4.08, 4.08]}, "guest_off_its_site_Å": 1.5, "largest_move_of_a_host_atom_Å": 0.43, "the_cell's_moment_μB": 0, "highest_filled_orbital": {"eV": -0.02, "percent_on_the_guest": 8}, "lowest_empty_orbital": {"eV": 0.41, "percent_on_the_guest": 8}}}}, "HSE06": {"moments_and_shares": "Hirshfeld's and Voronoi's, in our DFT code", "nearest_atoms_of_the_replaced_atom_Å": {"Te": [2.97, 3.0, 3.0, 3.15, 3.16, 3.16]}, "by_charge": {"+1": {"nearest_atoms_Å": {"Te": [2.06, 2.07, 2.07, 4.13, 4.14, 4.15]}, "guest_off_its_site_Å": 1.39, "largest_move_of_a_host_atom_Å": 0.46, "the_cell's_moment_μB": 0, "highest_filled_orbital": {"eV": -0.37, "percent_on_the_guest": 2}, "lowest_empty_orbital": {"eV": 0.44, "percent_on_the_guest": 10}}, "0": {"nearest_atoms_Å": {"Te": [2.08, 2.09, 2.09, 4.15, 4.16, 4.17]}, "guest_off_its_site_Å": 1.39, "largest_move_of_a_host_atom_Å": 0.42, "the_cell's_moment_μB": 1, "moment_on_the_guest_μB": 0.28, "highest_filled_orbital": {"eV": 0.06, "percent_on_the_guest": 11}, "lowest_empty_orbital": {"eV": 0.44, "percent_on_the_guest": 7}}, "-1": {"nearest_atoms_Å": {"Te": [2.08, 2.09, 2.09, 4.05, 4.09, 4.09]}, "guest_off_its_site_Å": 1.51, "largest_move_of_a_host_atom_Å": 0.45, "the_cell's_moment_μB": 0, "highest_filled_orbital": {"eV": 0.08, "percent_on_the_guest": 9}, "lowest_empty_orbital": {"eV": 0.7, "percent_on_the_guest": 6}}}}, "DD-RSH-CAM": {"moments_and_shares": "Hirshfeld's and Voronoi's, in our DFT code", "nearest_atoms_of_the_replaced_atom_Å": {"Te": [2.98, 3.0, 3.01, 3.16, 3.17, 3.17]}, "by_charge": {"+1": {"nearest_atoms_Å": {"Te": [2.07, 2.08, 2.08, 4.1, 4.12, 4.16]}, "guest_off_its_site_Å": 1.39, "largest_move_of_a_host_atom_Å": 0.46, "the_cell's_moment_μB": 0, "highest_filled_orbital": {"eV": -0.4, "percent_on_the_guest": 2}, "lowest_empty_orbital": {"eV": 0.23, "percent_on_the_guest": 9}}, "0": {"nearest_atoms_Å": {"Te": [2.09, 2.09, 2.1, 4.1, 4.12, 4.15]}, "guest_off_its_site_Å": 1.41, "largest_move_of_a_host_atom_Å": 0.42, "the_cell's_moment_μB": 1, "moment_on_the_guest_μB": 0.24, "highest_filled_orbital": {"eV": -0.02, "percent_on_the_guest": 9}, "lowest_empty_orbital": {"eV": 0.23, "percent_on_the_guest": 7}}, "-1": {"nearest_atoms_Å": {"Te": [2.09, 2.09, 2.1, 4.02, 4.07, 4.07]}, "guest_off_its_site_Å": 1.51, "largest_move_of_a_host_atom_Å": 0.43, "the_cell's_moment_μB": 0, "highest_filled_orbital": {"eV": -0.01, "percent_on_the_guest": 8}, "lowest_empty_orbital": {"eV": 0.5, "percent_on_the_guest": 7}}}}}, "structure": {"host": {"relaxed_in": "r²SCAN+rVV10", "relaxed_by": "our DFT code", "cell": {"a": 4.286, "c": 30.922}, "sites": [["Sb", "6c", 0, 0, 0.3973], ["Te", "3a", 0, 0, 0], ["Te", "6c", 0, 0, 0.2145]], "starting_structure": "a measured one from the Crystallography Open Database"}, "defect_in_r²SCAN+rVV10": {"supercell_vectors_Å": [[10.716, -3.712, 0.0], [-4.286, 2.475, -10.307], [0.0, 14.849, 0.0]], "the_16_nearest_atoms_from_the_guest_by_charge_Å": {"+1": [["Te", -1.79, -1.02, 0.28], ["Te", 1.8, -1.01, 0.3], ["Te", 0.03, 2.08, 0.19], ["Te", -2.05, 1.32, 3.29], ["Te", -2.05, 1.24, -3.35], ["Te", 0.09, -2.48, 3.29], ["Te", 0.1, -2.42, -3.38], ["Te", 2.2, 1.27, 3.29], ["Te", 2.14, 1.23, -3.38], ["Sb", -1.95, -3.72, -1.5], ["Sb", -2.18, 3.65, -1.42], ["Sb", 4.28, 0.14, -1.43], ["Sb", -4.29, 0.12, -1.47], ["Sb", 2.12, -3.77, -1.45], ["Sb", 2.27, 3.69, -1.5], ["Te", 0.04, -4.97, 0.3]], "0": [["Te", -1.8, -1.03, 0.26], ["Te", 0.01, 2.09, 0.21], ["Te", 1.81, -1.02, 0.32], ["Te", -2.08, 1.29, 3.27], ["Te", 0.07, -2.51, 3.27], ["Te", 2.18, 1.24, 3.29], ["Te", -2.06, 1.19, -3.39], ["Te", 2.11, 1.19, -3.4], ["Te", 0.08, -2.43, -3.41], ["Sb", -1.98, -3.69, -1.5], ["Sb", -2.17, 3.61, -1.46], ["Sb", 4.25, 0.07, -1.45], ["Sb", 2.11, -3.74, -1.44], ["Sb", 2.22, 3.64, -1.52], ["Sb", -4.28, 0.06, -1.5], ["Te", 0.02, -4.97, 0.29]], "-1": [["Te", -1.81, -1.04, 0.2], ["Te", 1.81, -1.03, 0.29], ["Te", 0.01, 2.1, 0.17], ["Te", -2.1, 1.25, 3.19], ["Te", 2.18, 1.21, 3.22], ["Te", 0.08, -2.56, 3.18], ["Te", -2.06, 1.13, -3.49], ["Te", 2.09, 1.14, -3.49], ["Te", 0.07, -2.45, -3.49], ["Sb", -2.15, 3.57, -1.55], ["Sb", -2.01, -3.69, -1.57], ["Sb", 2.2, 3.58, -1.61], ["Sb", 4.24, -0.02, -1.53], ["Sb", 2.11, -3.72, -1.5], ["Sb", -4.26, -0.01, -1.59], ["Te", 4.33, 2.44, 0.18]]}}}, "notes": {"on all the methods": ["Charges from +1 to −1 were calculated, in a supercell of 50 atoms whose images lie 11.3 Å apart. There, at one mean-value k-point, away from Γ, VASP relaxed 51 defect structures with PBEsol, and then, with r²SCAN+rVV10, the best at each charge that the defect held. A relaxation stops, often at its first step in the second functional, once it is predicted to gain under 4 meV more in the first or 8 meV in the second (16 after its first step), and that gain is counted. One that runs out of steps may have up to 50 meV left. The size correction (after Kumagai and Oba) uses a static permittivity of 32 to over 200 by axis. Across a direct gap of only 0.29 eV that permittivity may be too large, and so the correction too small. It may also be unconverged. Of the structures in PBEsol, 36 began from random distortions, at charges of +1, 0 and −1. Where PBEsol left other forms near the best there, the lowest few were relaxed in r²SCAN+rVV10 too. That stage found no clearly lower state that is counted.", "Only the nearest neighbours are listed, so longer bonds may be left out.", "Every value leaves out spin–orbit coupling, which in r²SCAN+rVV10 narrows the host's gap by 0.16 eV (59%).", "The host was relaxed with its symmetry kept. On a coarser k-mesh that both codes took, VASP's gap with the supercell's PAW files differs from our DFT code's in HSE06 by −0.080 eV (−18.4%), and in DD-RSH-CAM by −0.078 eV (−27.9%). The conduction-band bottom is set by our DFT code's gap, so depths below it from VASP's cells would change by as much against VASP's own.", "DD-RSH-CAM's share of exact exchange comes from the electronic permittivity in r²SCAN, and wasn't made self-consistent. Fitted to the screening in the random-phase approximation on r²SCAN's bands, its inverse range is 1.18 Å⁻¹.", "Spin–orbit coupling closes the host's gap in r²SCAN, or nearly does, and may invert its bands, so that gap's change may understate how far the edges move.", "The search can still miss a lower structure. In 91 settled defects of a random sample, twelve further random starting structures at each charge that they held lowered the least energy at some Fermi level by over 0.1 eV in 11, in r²SCAN's first supercell. The median of those falls was 0.4 eV (17% of the gap), and the largest 1.9 eV. Counting unstable charges too, 27 of 424 states fell by over 0.1 eV. This record's values include no such further random structures.", "To scale any error here, 0.1 eV is 23% of this crystal's gap in HSE06. The tests and other runs of ours that the methods' notes cite mostly used earlier builds of the programs."], "on r²SCAN+rVV10": ["Aligned by the mean electrostatic potential, HSE06's valence-band top lies 0.16 eV below r²SCAN+rVV10's, and its conduction-band bottom 0.02 eV above r²SCAN+rVV10's, whose gap is 0.26 eV with the supercell's settings. Unless it is said below, a deep level stays put while those edges move, so its depth changes by that edge's shift.", "With r²SCAN+rVV10, VASP also relaxed the states that are stable or nearly so in a larger supercell, of 95 atoms whose images lie 14.9 Å apart, and corrected them likewise. That changed their energies by +0.17 eV at +1, +0.07 eV at 0 and +0.09 eV at −1. In that cell they and the perfect crystal were last relaxed with four k-points in place of one, which by itself changed their energies by up to 0.10 eV. The results include those changes, while the structures and the relaxation that follows a capture are the first cell's. Any other charge takes the change of the nearest one that was repeated. Counting from the valence-band top, the first cell alone gave (+1/0) at 0.20 eV; (0/−1) at 0.21 eV. A still larger cell might move (+1/0) by up to as much again, either way.", "At a charge of −1, it has 3 Te at 2.10 Å, where Sb had 6 Te at 3.00 to 3.17 Å (of which 3 Te are now 4.21 to 4.26 Å away), and lies 1.5 Å off the site. At a charge of 0, with one unpaired electron, it has 3 Te at 2.10 Å, where Sb had 6 Te at 3.00 to 3.17 Å (of which 3 Te are now 4.14 to 4.18 Å away), and lies 1.4 Å off the site. At a charge of +1, it has 3 Te at 2.09 Å, where Sb had 6 Te at 3.00 to 3.17 Å (of which 3 Te are now 4.11 to 4.18 Å away), and lies 1.4 Å off the site.", "At a charge of −1 the defect can capture a hole from the valence-band top, which frees 0.23 eV. The atoms then move, by 2.6 amu^½ Å in mass-weighted distance. Any error in HSE06's gap passes into these energies. With the atoms held, the captured hole's level lies near its band as the supercell's own run has that, which needn't be at the edge from which these energies count. So it may be mixed with that band's states, which would weaken the forces, and the relaxation energy, the phonons' energy, the Huang–Rhys factor, the barrier and any emission aren't settled. In our tests of an earlier version of this method in GaN, emission peaks were 0.15 to 0.9 eV too low, or 4 to 26% of its gap.", "The level (+1/0) lies inside r²SCAN's own valence band, and would leave the gap if it moved with that edge to HSE06's. The level (+1/0) lies so near the valence-band top that the charge +1 may not be stable. The charge 0 is stable by only 0.06 eV, which is within this method's error, so it may not be stable at all.", "The chemical potentials rest on energies at 0 K in r²SCAN+rVV10, by our DFT code, of the elements, the host and any competing phases, each relaxed within its symmetry and searched for lower magnetic states in small cells. Those phases were picked from lists of known and predicted crystals by earlier calculations and learned potentials' estimates, so one may have been missed. Unmeasured cells that seem to be only the host with a little of the guest weren't counted."], "on HSE06": ["Our DFT code then relaxed the perfect cell and three of the defect's structures in HSE06, on the same lattice but without dispersion forces. The perfect cell's atoms moved by up to 0.03 Å, which gained 0.04 eV, and the defect's structures were given the same moves beforehand. The valence-band top and the gap of 0.47 eV are HSE06's by our DFT code for the crystal's own cell, whose atoms were relaxed likewise, but on a k-mesh and with its symmetry kept. That widened the gap by 0.04 eV.", "At each structure's end our DFT code searched for a lower electronic state, with the net spin free. The atoms were held in that search, so it can miss a state that is lower only once they have moved. For the states that count it found none more than 0.03 eV lower.", "With r²SCAN+rVV10, VASP also relaxed the states that are stable or nearly so in a larger supercell, of 95 atoms whose images lie 14.9 Å apart, and corrected them likewise. That changed their energies by +0.17 eV at +1, +0.07 eV at 0 and +0.09 eV at −1. In that cell they and the perfect crystal were last relaxed with four k-points in place of one, which by itself changed their energies by up to 0.10 eV. HSE06 wasn't run in that cell, and its energies at those charges are given the same changes. A still larger cell might move a level by up to as much again, either way. Any other charge takes the change of the nearest one that was repeated.", "As the Fermi level rises through the gap, the defect's charge goes from +1 to 0, then −1. (+1/0) lies 0.16 eV above the valence-band top and 0.31 eV below the conduction-band bottom. (0/−1) lies 0.30 eV above the valence-band top and 0.18 eV below the conduction-band bottom.", "Counting from the valence-band top, the study from r²SCAN+rVV10's energies, in HSE06's gap of 0.43 eV on r²SCAN's structure, has (+1/0) at 0.10 eV; (0/−1) at 0.23 eV.", "At a charge of −1, it has 3 Te at 2.09 Å, where Sb had 6 Te at 2.99 to 3.17 Å (of which 3 Te are now 4.24 to 4.28 Å away), and lies 1.5 Å off the site. At a charge of 0, with one unpaired electron, it has 3 Te at 2.09 Å, where Sb had 6 Te at 2.99 to 3.17 Å (of which 3 Te are now 4.16 Å away), and lies 1.4 Å off the site. At a charge of +1, it has 3 Te at 2.07 Å, where Sb had 6 Te at 2.99 to 3.17 Å (of which 3 Te are now 4.15 to 4.20 Å away), and lies 1.4 Å off the site.", "The defect's own relaxation in HSE06 gained 0.06 eV at +1, 0.04 eV at 0 and 0.04 eV at −1.", "At a charge of −1 the defect can capture a hole from the valence-band top, which frees 0.30 eV. The atoms then move, by 2.9 amu^½ Å in mass-weighted distance, and give 0.09 eV to phonons, so the emission peaks at 0.20 eV. They relax too little within the cell for the phonons' energy to be told from noise, but by a classical estimate the band is 0.16 eV wide at half its height at 300 K. As it came, that energy is 13 meV, for a Huang–Rhys factor of 7.4, which is only for information. The two states' parabolas cross 0.11 eV up, which is the classical barrier to capture without light. Any error in HSE06's gap passes into these energies. With so little relaxation the barrier can't be told from noise either. This hybrid's light, as it's calculated here, wasn't checked against measurement.", "The charge 0 is stable by only 0.07 eV, which is within this method's error, so it may not be stable at all."], "on DD-RSH-CAM": ["Our DFT code then relaxed the perfect cell and three of the defect's structures in DD-RSH-CAM, on the same lattice but without dispersion forces. The perfect cell's atoms moved by up to 0.01 Å, which gained 0.00 eV, and the defect's structures were given the same moves beforehand. The valence-band top and the gap of 0.28 eV are DD-RSH-CAM's by our DFT code for the crystal's own cell, whose atoms were relaxed likewise, but on a k-mesh and with its symmetry kept. That hardly changed the gap. DD-RSH-CAM's share of exact exchange falls from 100% at short range to 3% at long range, which is the inverse of the crystal's electronic permittivity, and is half way between at 0.4 Å.", "At each structure's end our DFT code searched for a lower electronic state, with the net spin free. The atoms were held in that search, so it can miss a state that is lower only once they have moved. For the states that count it found none more than 0.03 eV lower.", "With r²SCAN+rVV10, VASP also relaxed the states that are stable or nearly so in a larger supercell, of 95 atoms whose images lie 14.9 Å apart, and corrected them likewise. That changed their energies by +0.17 eV at +1, +0.07 eV at 0 and +0.09 eV at −1. In that cell they and the perfect crystal were last relaxed with four k-points in place of one, which by itself changed their energies by up to 0.10 eV. DD-RSH-CAM wasn't run in that cell, and its energies at those charges are given the same changes. A still larger cell might move a level by up to as much again, either way. Any other charge takes the change of the nearest one that was repeated.", "As the Fermi level rises through the gap, the defect's charge goes from +1 to 0, then −1. (+1/0) lies 0.01 eV above the valence-band top and 0.27 eV below the conduction-band bottom. (0/−1) lies 0.13 eV above the valence-band top and 0.15 eV below the conduction-band bottom.", "Counting from the valence-band top, the study from r²SCAN+rVV10's energies, in HSE06's gap of 0.4 eV, has (+1/0) at 0.10 eV; (0/−1) at 0.23 eV. That puts (+1/0) 0.33 eV and (0/−1) 0.20 eV below HSE06's conduction-band bottom.", "At a charge of −1, it has 3 Te at 2.09 Å, where Sb had 6 Te at 2.99 to 3.17 Å (of which 3 Te are now 4.26 to 4.30 Å away), and lies 1.5 Å off the site. At a charge of 0, with one unpaired electron, it has 3 Te at 2.09 Å, where Sb had 6 Te at 2.99 to 3.17 Å (of which 3 Te are now 4.19 Å away), and lies 1.4 Å off the site. At a charge of +1, it has 3 Te at 2.08 Å, where Sb had 6 Te at 2.99 to 3.17 Å (of which 3 Te are now 4.16 to 4.21 Å away), and lies 1.4 Å off the site.", "The defect's own relaxation in DD-RSH-CAM gained 0.02 eV at +1, 0.01 eV at 0 and 0.01 eV at −1.", "The charge 0 is stable by only 0.06 eV, which is within this method's error, so it may not be stable at all. The level (+1/0) lies so near the valence-band top that the charge +1 may not be stable."]}, "run_times": ["HSE06 single point, with a search for lower states, in our DFT code, 2 runs (50 atoms): 470 to 703 s each on 8 vCPUs (AMD EPYC, Intel Xeon).", "HSE06 relaxation, with a search for lower states, in our DFT code, 4 runs (50 atoms): 644 to 2,558 s each on 8 vCPUs (Intel Xeon).", "HSE06 band edges of the host in our DFT code, 2 runs (5 atoms): 10 to 24 s each on 16 vCPUs (AMD EPYC, Intel Xeon).", "HSE06 relaxation of the host's own cell in our DFT code (5 atoms): 22 s on 8 vCPUs (Intel Xeon).", "DD-RSH-CAM single point, with a search for lower states, in our DFT code (50 atoms): 834 s on 8 vCPUs (Intel Xeon).", "DD-RSH-CAM relaxation, with a search for lower states, in our DFT code, 4 runs (50 atoms): 541 to 1,483 s each on 8 vCPUs (AMD EPYC, Intel Xeon).", "DD-RSH-CAM band edges of the host in our DFT code, 2 runs (5 atoms): 15 to 34 s each on 16 vCPUs (AMD EPYC, Intel Xeon).", "DD-RSH-CAM relaxation of the host's own cell in our DFT code (5 atoms): 43 s on 8 vCPUs (Intel Xeon).", "HSE06 single point of a reference in our DFT code, 2 runs (2 to 4 atoms): 16 to 23 s each on 8 vCPUs (AMD EPYC).", "r²SCAN+rVV10 single point, with a search for lower states, in our DFT code, 4 runs (50 atoms): 55 to 142 s each on 8 vCPUs (AMD EPYC, Intel Xeon).", "r²SCAN+rVV10 single point of a reference in our DFT code, 2 runs (2 to 4 atoms): 4 to 18 s each on 8 vCPUs (AMD EPYC, Intel Xeon)."]}